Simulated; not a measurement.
{"formula": "K3Tl2RhO6", "space_group": "C2/m", "property": "electric field gradients and quadrupole couplings", "method": {"name": "r²SCAN", "program": "dft", "known_error": "In our tests on 74 crystals, 83 quadrupole couplings of various elements lay typically 10% from the measured ones, and within 25% four times in five, though small ones can be far off."}, "notes": ["The gradients are for atoms at rest. Vzz is the tensor's principal value of largest size. A coupling is the size of eQVzz/h, for the isotope's tabulated quadrupole moment Q (Stone, IAEA, INDC(NDS)-0833, 2021). A site's number counts its element's sites in the structure's order.", "Spin–orbit coupling is left out, which can move the gradients at and beside Tl. In our tests it moved some heavy elements' by next to nothing, and Bi's in Bi₂Se₃ by over half.", "We haven't compared a gradient at Tl with measurement, so the known error doesn't cover it."], "caution": "Some of these results are doubtful; see the notes after them.", "values": {"sites": {"K1": {"Vzz_1e21_V_per_m2": -5.43, "asymmetry": 0.2, "Vzz_axis": "at 36° to its shortest bond (to O)", "isotope": "39K", "quadrupole_coupling_size_MHz": 7.91, "highest_NQR_line_MHz": 3.98}, "K2": {"Vzz_1e21_V_per_m2": -4.5, "asymmetry": 0.09, "Vzz_axis": "at 33° to its shortest bond (to O)", "isotope": "39K", "quadrupole_coupling_size_MHz": 6.56, "highest_NQR_line_MHz": 3.29}, "Tl": {"Vzz_1e21_V_per_m2": 19.5, "asymmetry": 0.01}, "Rh": {"Vzz_1e21_V_per_m2": -1.59, "asymmetry": 0.02}, "O1": {"Vzz_1e21_V_per_m2": 4.85, "asymmetry": 0.98, "isotope": "17O", "quadrupole_coupling_size_MHz": 3.0, "highest_NQR_line_MHz": 0.798}, "O2": {"Vzz_1e21_V_per_m2": 4.83, "asymmetry": 0.98, "isotope": "17O", "quadrupole_coupling_size_MHz": 2.99, "highest_NQR_line_MHz": 0.794}}}, "structure": {"cell": {"a": 5.867, "b": 10.154, "c": 6.261, "beta": 108.29}, "sites": [["K", "2a", 0, 0, 0], ["K", "4g", 0, 0.3323, 0], ["Tl", "4h", 0, 0.1666, 0.5], ["Rh", "2d", 0, 0.5, 0.5], ["O", "4i", 0.2648, 0, 0.6852], ["O", "8j", 0.2106, 0.3512, 0.6852]], "relaxed_in": "r²SCAN", "starting_structure": "a calculated one from the Alexandria database"}, "ground_state": {"method": "r²SCAN", "program": "dft", "energy_above_hull_meV_per_atom": 0, "magnetic_order": "none"}, "notes_on_the_results": {"notes": ["Where the asymmetry is near 1, Vzz's sign and axis say little.", "The remaining notes are on the crystal's structure and ground state.", "In our tests on compounds of Rh, Ir, Pd, Pt or Au with oxygen or a halogen, so narrow a gap in r²SCAN was typically 45 to 65% narrower than HSE06's, which may itself be too wide."]}, "run_times": {"this_property": ["r²SCAN single point with electric field gradients (12 atoms, 240 k-points): 35 s on 4 vCPUs (Intel Xeon)."]}}